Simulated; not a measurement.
{"formula": "SrPdAu11", "space_group": "C2/m", "property": "Mössbauer parameters", "of": {"nucleus": "197Au"}, "method": {"name": "r²SCAN", "program": "dft", "known_error": "Those of linear gold(I) were 11 to 38% too small, and those of square-planar gold(III) up to 1.9 mm/s off, most of all where the measured one is near zero."}, "notes": ["Spin–orbit coupling is left out, which can move the gradients at and beside Au. In our tests it moved some heavy elements' by next to nothing, and Bi's in Bi₂Se₃ by over half.", "Where the asymmetry is near 1, the signs and Vzz's axis say little."], "structure": {"cell": {"a": 5.682, "b": 13.343, "c": 7.106, "beta": 112.26}, "sites": [["Sr", "2a", 0, 0, 0], ["Pd", "2c", 0, 0, 0.5], ["Au", "2d", 0, 0.5, 0.5], ["Au", "4e", 0.25, 0.25, 0], ["Au", "8j", 0.1103, 0.392, 0.2183], ["Au", "8j", 0.1571, 0.1722, 0.3523]], "relaxed_in": "r²SCAN", "starting_structure": "a calculated one from the Alexandria database"}, "values": {"sites": {"Au1": {"isomer_shift_mm_per_s": null, "quadrupole_splitting_mm_per_s": -2.46, "Vzz_1e21_V_per_m2": -21.8, "asymmetry": 0.62, "Vzz_axis": "at 41° to its shortest bond (to Au)"}, "Au2": {"isomer_shift_mm_per_s": null, "quadrupole_splitting_mm_per_s": -2.02, "Vzz_1e21_V_per_m2": -16.8, "asymmetry": 0.92, "Vzz_axis": "at 39° to its shortest bond (to Au)"}, "Au3": {"isomer_shift_mm_per_s": null, "quadrupole_splitting_mm_per_s": -2.42, "Vzz_1e21_V_per_m2": -22.7, "asymmetry": 0.2, "Vzz_axis": "at 32° to its shortest bond (to Au)"}, "Au4": {"isomer_shift_mm_per_s": null, "quadrupole_splitting_mm_per_s": -1.46, "Vzz_1e21_V_per_m2": -12.7, "asymmetry": 0.72, "Vzz_axis": "at 32° to its shortest bond (to Pd)"}}}, "ground_state": {"method": "r²SCAN", "program": "dft", "energy_above_hull_meV_per_atom": 12, "magnetic_order": "none"}, "notes_on_the_results": {"notes": ["The parameters are for atoms at rest. Velocities are for the γ ray of 77.3 keV. The splitting has the sign of eQVzz, for the ground level's tabulated quadrupole moment Q of +547 mb (Stone, IAEA, INDC(NDS)-0833, 2021). A site's number counts its element's sites in the structure's order.", "At Au1 the isomer shift comes out as +0.64 mm/s.", "At Au2 the isomer shift comes out as +0.26 mm/s.", "At Au3 the isomer shift comes out as +0.82 mm/s.", "At Au4 the isomer shift comes out as +0.41 mm/s.", "By Löwdin's projections in the DFT code, Au1's d orbitals hold 9.73 electrons, and dxy + dx²−y² − (dxz + dyz)/2 − dz² is +0.03, with z along the axis of Vzz; Au2's d orbitals hold 9.73 electrons, and dxy + dx²−y² − (dxz + dyz)/2 − dz² is +0.03, with z along the axis of Vzz; Au3's d orbitals hold 9.75 electrons, and dxy + dx²−y² − (dxz + dyz)/2 − dz² is +0.04, with z along the axis of Vzz. These counts move charge from anions to cations, so they compare only between sites with like neighbours, and to about 0.03 electron. A positive imbalance makes Vzz more positive, but uneven p orbitals, which aren't counted, often outweigh it.", "The isomer shift is against a source in Pt, from the density at the nucleus by a straight line that is fitted to the measured shifts of 12 sites. It misses those by nearly a fifth of their range, so the shift isn't given as a value."]}, "run_times": {"this_property": ["r²SCAN single point with electric field gradients (13 atoms, 864 k-points): 78 s on 16 vCPUs (Intel Xeon).", "r²SCAN single point with electric field gradients on a coarser k-mesh as a check (13 atoms, 420 k-points): 2.5 min on 4 vCPUs (Intel Xeon).", "r²SCAN single point (13 atoms, 420 k-points): 24 s on 16 vCPUs (AMD EPYC).", "Together these used 37 vCPU-minutes."]}}